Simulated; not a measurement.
{"material": "monolayer MoTe₂ on Al(110)", "family": "contacts to monolayer semiconductors", "design": {"channel": "MoTe2", "contact": "Al", "face": "(110)"}, "system": "monolayer MoTe₂ on Al(110)", "channel": "MoTe₂", "contact": "Al", "contact_structure": "fcc", "contact_face": "(110)", "method": "One unstrained sheet on a slab of the contact, relaxed in r²SCAN+rVV10 by our DFT code, with 0.1 eV of Gaussian smearing, from a structure that the learned potential PET-MAD had chosen and relaxed. The Fermi level and the electrostatic potential are from r²SCAN+rVV10 single points in our DFT code. The work of separation is from r²SCAN+rVV10 single points on the whole and its two parts, in our DFT code. The free sheet's HSE06 band edges, from our DFT code, with corrections for spin–orbit coupling and the k-mesh from r²SCAN+rVV10 in VASP 6.6.1 (our patched build), are placed by the electrostatic potential at the sheet's innermost atoms. The values are the cells' weighted mean. The sheet can shift the work function even of this contact's underside, so that is taken from a single point on each bare slab, with the contact's atoms left in place, in r²SCAN+rVV10 in our DFT code. The change in the vacuum level is counted from that bare underside too, so it includes any change that the sheet makes by moving the contact's top atoms.", "check_against_measurements": {"summary": "Against published spectra of 18 monolayers on clean conductors (such as those of Bruix et al.), hole barriers were 0.20 eV off (root mean square, and 0.64 at worst), and the change from one channel to another 0.13 eV off, while three monolayer transistors' electron barriers (Xing et al. and Liu et al.) were 0.16 to 0.63 eV under the calculated ones. The change from one contact to another is much less sure: in those spectra it was 0.23 eV off, no better than predicting no change (0.20), and in devices, mostly of thicker flakes that were calculated as one sheet, it was 0.34 eV off against 0.42, a gain that rests on one laboratory's series, with only 5 of 14 large calculated changes measured at half their size or more. One more measured contact gave no result, as its relaxation didn't settle. A later comparison, with one spectrum each of MoSSe, WSSe, PtTe₂, phosphorene, arsenene and PbI₂ (such as that of Sakano et al.), was worse: their hole barriers were 0.38 eV off (0.73 for phosphorene), and a change of channel 0.41 eV, against 0.73 for predicting none. Beyond those, only the dichalcogenides of Mo and W, PtSe₂, InSe and GaSe were compared. The other properties, the metallic compounds and most of the other contacts weren't.", "properties": {"electron barrier": {"bar": "missed, with an error of 0.23 eV in a change of contact in spectra, against 0.20 for predicting no change, though it met the bar in devices and, over all the spectra, for a change of channel", "least_change_taken_as_resolved": "0.45 eV"}, "hole barrier": {"bar": "missed, with an error of 0.23 eV in a change of contact in spectra, against 0.20 for predicting no change, though it met the bar in devices and, over all the spectra, for a change of channel", "least_change_taken_as_resolved": "0.45 eV"}}, "failed": {"a barrier's change between two contacts, against spectra": "an error in a change of 0.23 eV, against a bar of 0.40 and 0.20 for predicting no change, though it beat that against devices"}}, "limits": "This is an ideal, clean and static contact to an undoped sheet, unlike a metal that is evaporated straight onto one. The free sheet's edges are moved rigidly, which leaves out the contact's screening of the gap and the mixing of their states. Barriers read from transistors can be far lower. Only pure Fe, Co and Ni have spin, and no charge density wave is looked for, though a contact's free top layer can relax into one. A thin slab's work function and the change in its vacuum level swing with its thickness, and the sheet can settle differently on each slab. Here the two slabs' changes are 0.09 eV apart (2.1% of the work function).", "definitions": "The electron barrier is the sheet's conduction edge less the Fermi level, and the hole barrier the Fermi level less its valence edge. The spacing is between the two facing planes of atoms. The work of separation parts the two without letting either relax.", "free_sheet": {"structure": "2H", "lattice_A": [3.539, 3.539], "ionisation_energy_eV": 5.079, "electron_affinity_eV": 3.703}, "values": {"electron_barrier_eV": 0.433, "hole_barrier_eV": 0.943, "work_function_of_slab_underside_eV": 4.098, "vacuum_level_change_on_adding_sheet_eV": 0.018, "rigid_work_of_separation_J_per_m2": 0.575, "spacing_between_outer_planes_A": 2.814}, "cells": [{"contact_thickness": "6 planes", "contact_strains": [0.009, -0.0445], "area_A2": 86.76, "weight": 0.5, "values": {"electron_barrier_eV": 0.422, "hole_barrier_eV": 0.954, "work_function_of_slab_underside_eV": 4.127, "vacuum_level_change_on_adding_sheet_eV": -0.025, "rigid_work_of_separation_J_per_m2": 0.588, "spacing_between_outer_planes_A": 2.773}, "largest_force_eV_per_A": 0.007, "structure_from_learned_potential": {"cell_A": [[-1.769, 9.194, 0.0], [-8.847, -3.065, 0.0], [0.0, 0.0, 27.588]], "symbols": ["Mo", "Te", "Te", "Mo", "Te", "Te", "Mo", "Te", "Te", "Mo", "Te", "Te", "Mo", "Te", "Te", "Mo", "Te", "Te", "Mo", "Te", "Te", "Mo", "Te", "Te", "Al", "Al", "Al", "Al", "Al", "Al", "Al", "Al", "Al", "Al", "Al", "Al", "Al", "Al", "Al", "Al", "Al", "Al", "Al", "Al", "Al", "Al", "Al", "Al", "Al", "Al", "Al", "Al", "Al", "Al", "Al", "Al", "Al", "Al", "Al", "Al", "Al", "Al", "Al", "Al", "Al", "Al", "Al", "Al", "Al", "Al", "Al", "Al"], "positions_A": [[-8.515, 7.499, 18.782], [-8.522, 9.539, 20.569], [-8.531, 9.536, 16.966], [-10.3, 10.557, 18.778], [-10.287, 12.593, 20.587], [-10.285, 12.592, 16.976], [-4.994, 7.507, 18.79], [-4.988, 9.551, 20.574], [-4.989, 9.564, 16.993], [-6.76, 10.577, 18.778], [-6.755, 12.605, 20.581], [-6.753, 12.619, 16.965], [-8.526, 13.624, 18.793], [-8.522, 15.672, 20.582], [-8.521, 15.67, 16.986], [-1.443, 7.482, 18.805], [-1.447, 9.544, 20.578], [-1.451, 9.522, 17.026], [-3.221, 10.586, 18.782], [-3.216, 12.608, 20.584], [-3.218, 12.612, 16.951], [-4.985, 13.626, 18.791], [-4.995, 15.67, 20.588], [-4.98, 15.673, 17.011], [-4.438, -1.524, 14.09], [-8.185, -0.328, 14.165], [0.001, 0.023, 14.154], [-3.735, 1.128, 14.13], [-7.531, 2.357, 14.158], [-3.083, 3.791, 14.148], [-6.87, 4.995, 14.066], [-2.447, 6.495, 14.161], [-4.637, 5.739, 12.808], [-6.66, -2.273, 12.804], [-9.102, 4.234, 12.794], [-2.195, -0.774, 12.81], [-5.976, 0.405, 12.796], [-1.53, 1.912, 12.798], [-5.307, 3.057, 12.782], [-0.883, 4.612, 12.8], [-3.096, 3.831, 11.266], [-6.856, 4.98, 11.266], [-7.52, 2.298, 11.266], [-2.433, 6.512, 11.266], [-4.424, -1.532, 11.266], [0.0, 0.0, 11.266], [-3.76, 1.149, 11.266], [-8.183, -0.383, 11.266], [-1.548, 1.915, 9.865], [-5.308, 3.065, 9.865], [-5.972, 0.383, 9.865], [-0.885, 4.597, 9.865], [-4.645, 5.746, 9.865], [-9.068, 4.214, 9.865], [-2.212, -0.766, 9.865], [-6.635, -2.298, 9.865], [0.0, 0.0, 8.358], [-3.76, 1.149, 8.358], [-4.424, -1.532, 8.358], [-8.183, -0.383, 8.358], [-3.096, 3.831, 8.358], [-7.52, 2.298, 8.358], [-2.433, 6.512, 8.358], [-6.856, 4.98, 8.358], [-9.068, 4.214, 7.0], [-2.212, -0.766, 7.0], [-4.645, 5.746, 7.0], [-6.635, -2.298, 7.0], [-1.548, 1.915, 7.0], [-5.972, 0.383, 7.0], [-0.885, 4.597, 7.0], [-5.308, 3.065, 7.0]]}, "structure_after_dft": {"cell_A": [[-1.769, 9.194, 0.0], [-8.847, -3.065, 0.0], [0.0, 0.0, 27.588]], "symbols": ["Mo", "Te", "Te", "Mo", "Te", "Te", "Mo", "Te", "Te", "Mo", "Te", "Te", "Mo", "Te", "Te", "Mo", "Te", "Te", "Mo", "Te", "Te", "Mo", "Te", "Te", "Al", "Al", "Al", "Al", "Al", "Al", "Al", "Al", "Al", "Al", "Al", "Al", "Al", "Al", "Al", "Al", "Al", "Al", "Al", "Al", "Al", "Al", "Al", "Al", "Al", "Al", "Al", "Al", "Al", "Al", "Al", "Al", "Al", "Al", "Al", "Al", "Al", "Al", "Al", "Al", "Al", "Al", "Al", "Al", "Al", "Al", "Al", "Al"], "positions_A": [[-8.494, 7.497, 18.732], [-8.513, 9.533, 20.537], [-8.53, 9.54, 16.921], [-10.283, 10.549, 18.744], [-10.273, 12.593, 20.549], [-10.264, 12.58, 16.941], [-5.0, 7.501, 18.741], [-4.985, 9.547, 20.531], [-4.994, 9.565, 16.948], [-6.755, 10.571, 18.741], [-6.744, 12.607, 20.543], [-6.741, 12.617, 16.93], [-8.513, 13.627, 18.752], [-8.518, 15.67, 20.543], [-8.516, 15.666, 16.906], [-1.429, 7.471, 18.76], [-1.439, 9.545, 20.52], [-1.447, 9.519, 16.986], [-3.223, 10.586, 18.734], [-3.205, 12.606, 20.549], [-3.204, 12.608, 16.902], [-4.966, 13.617, 18.748], [-4.99, 15.67, 20.537], [-4.966, 15.666, 16.974], [-4.439, -1.534, 14.14], [-8.18, -0.339, 14.195], [0.009, 0.018, 14.172], [-3.747, 1.123, 14.158], [-7.517, 2.342, 14.182], [-3.102, 3.788, 14.175], [-6.86, 4.985, 14.122], [-2.455, 6.496, 14.179], [-4.646, 5.742, 12.82], [-6.647, -2.282, 12.826], [-9.083, 4.224, 12.804], [-2.205, -0.768, 12.817], [-5.977, 0.393, 12.803], [-1.536, 1.908, 12.811], [-5.306, 3.05, 12.776], [-0.884, 4.608, 12.81], [-3.096, 3.831, 11.287], [-6.856, 4.98, 11.287], [-7.52, 2.298, 11.287], [-2.433, 6.512, 11.287], [-4.424, -1.532, 11.287], [0.0, 0.0, 11.287], [-3.76, 1.149, 11.287], [-8.183, -0.383, 11.287], [-1.548, 1.915, 9.874], [-5.308, 3.065, 9.874], [-5.972, 0.383, 9.874], [-0.885, 4.597, 9.874], [-4.645, 5.746, 9.874], [-9.068, 4.214, 9.874], [-2.212, -0.766, 9.874], [-6.635, -2.298, 9.874], [0.0, 0.0, 8.386], [-3.76, 1.149, 8.386], [-4.424, -1.532, 8.386], [-8.183, -0.383, 8.386], [-3.096, 3.831, 8.386], [-7.52, 2.298, 8.386], [-2.433, 6.512, 8.386], [-6.856, 4.98, 8.386], [-9.068, 4.214, 7.037], [-2.212, -0.766, 7.037], [-4.645, 5.746, 7.037], [-6.635, -2.298, 7.037], [-1.548, 1.915, 7.037], [-5.972, 0.383, 7.037], [-0.885, 4.597, 7.037], [-5.308, 3.065, 7.037]]}}, {"contact_thickness": "7 planes", "contact_strains": [0.009, -0.0445], "area_A2": 86.76, "weight": 0.5, "values": {"electron_barrier_eV": 0.444, "hole_barrier_eV": 0.932, "work_function_of_slab_underside_eV": 4.069, "vacuum_level_change_on_adding_sheet_eV": 0.061, "rigid_work_of_separation_J_per_m2": 0.562, "spacing_between_outer_planes_A": 2.855}, "largest_force_eV_per_A": 0.028, "structure_from_learned_potential": {"cell_A": [[-1.769, 9.194, 0.0], [-8.847, -3.065, 0.0], [0.0, 0.0, 29.07]], "symbols": ["Mo", "Te", "Te", "Mo", "Te", "Te", "Mo", "Te", "Te", "Mo", "Te", "Te", "Mo", "Te", "Te", "Mo", "Te", "Te", "Mo", "Te", "Te", "Mo", "Te", "Te", "Al", "Al", "Al", "Al", "Al", "Al", "Al", "Al", "Al", "Al", "Al", "Al", "Al", "Al", "Al", "Al", "Al", "Al", "Al", "Al", "Al", "Al", "Al", "Al", "Al", "Al", "Al", "Al", "Al", "Al", "Al", "Al", "Al", "Al", "Al", "Al", "Al", "Al", "Al", "Al", "Al", "Al", "Al", "Al", "Al", "Al", "Al", "Al", "Al", "Al", "Al", "Al", "Al", "Al", "Al", "Al"], "positions_A": [[-16.606, 1.871, 20.258], [-16.602, 3.902, 22.063], [-16.604, 3.917, 18.454], [-18.375, 4.921, 20.279], [-18.374, 6.971, 22.06], [-18.375, 6.962, 18.467], [-13.073, 1.882, 20.257], [-13.069, 3.902, 22.066], [-13.061, 3.909, 18.429], [-14.834, 4.922, 20.272], [-14.843, 6.972, 22.064], [-14.835, 6.978, 18.501], [-16.616, 8.004, 20.267], [-16.606, 10.041, 22.052], [-16.608, 10.055, 18.451], [-9.519, 1.865, 20.257], [-9.522, 3.9, 22.051], [-9.529, 3.9, 18.441], [-11.303, 4.913, 20.266], [-11.295, 6.958, 22.07], [-11.288, 6.95, 18.478], [-13.061, 7.984, 20.28], [-13.066, 10.04, 22.053], [-13.071, 10.024, 18.491], [-4.416, -1.581, 15.59], [-8.203, -0.353, 15.562], [-0.016, 0.045, 15.622], [-3.76, 1.12, 15.614], [-7.527, 2.331, 15.575], [-3.087, 3.838, 15.618], [-6.823, 4.96, 15.593], [-2.442, 6.551, 15.65], [-4.625, 5.736, 14.24], [-6.645, -2.3, 14.247], [-9.076, 4.237, 14.251], [-2.209, -0.76, 14.253], [-5.97, 0.379, 14.276], [-1.567, 1.93, 14.256], [-5.288, 3.051, 14.256], [-0.897, 4.623, 14.267], [-3.096, 3.831, 12.755], [-6.856, 4.98, 12.755], [-7.52, 2.298, 12.755], [-2.433, 6.512, 12.755], [-4.424, -1.532, 12.755], [0.0, 0.0, 12.755], [-3.76, 1.149, 12.755], [-8.183, -0.383, 12.755], [-1.548, 1.915, 11.304], [-5.308, 3.065, 11.304], [-5.972, 0.383, 11.304], [-0.885, 4.597, 11.304], [-4.645, 5.746, 11.304], [-9.068, 4.214, 11.304], [-2.212, -0.766, 11.304], [-6.635, -2.298, 11.304], [0.0, 0.0, 9.857], [-3.76, 1.149, 9.857], [-4.424, -1.532, 9.857], [-8.183, -0.383, 9.857], [-3.096, 3.831, 9.857], [-7.52, 2.298, 9.857], [-2.433, 6.512, 9.857], [-6.856, 4.98, 9.857], [-9.068, 4.214, 8.377], [-2.212, -0.766, 8.377], [-4.645, 5.746, 8.377], [-6.635, -2.298, 8.377], [-1.548, 1.915, 8.377], [-5.972, 0.383, 8.377], [-0.885, 4.597, 8.377], [-5.308, 3.065, 8.377], [-7.52, 2.298, 7.0], [-2.433, 6.512, 7.0], [-3.096, 3.831, 7.0], [-6.856, 4.98, 7.0], [0.0, 0.0, 7.0], [-4.424, -1.532, 7.0], [-8.183, -0.383, 7.0], [-3.76, 1.149, 7.0]]}, "structure_after_dft": {"cell_A": [[-1.769, 9.194, 0.0], [-8.847, -3.065, 0.0], [0.0, 0.0, 29.07]], "symbols": ["Mo", "Te", "Te", "Mo", "Te", "Te", "Mo", "Te", "Te", "Mo", "Te", "Te", "Mo", "Te", "Te", "Mo", "Te", "Te", "Mo", "Te", "Te", "Mo", "Te", "Te", "Al", "Al", "Al", "Al", "Al", "Al", "Al", "Al", "Al", "Al", "Al", "Al", "Al", "Al", "Al", "Al", "Al", "Al", "Al", "Al", "Al", "Al", "Al", "Al", "Al", "Al", "Al", "Al", "Al", "Al", "Al", "Al", "Al", "Al", "Al", "Al", "Al", "Al", "Al", "Al", "Al", "Al", "Al", "Al", "Al", "Al", "Al", "Al", "Al", "Al", "Al", "Al", "Al", "Al", "Al", "Al"], "positions_A": [[-16.604, 1.871, 20.278], [-16.603, 3.908, 22.081], [-16.605, 3.918, 18.47], [-18.372, 4.927, 20.292], [-18.375, 6.973, 22.078], [-18.382, 6.968, 18.46], [-13.071, 1.88, 20.274], [-13.068, 3.907, 22.082], [-13.054, 3.91, 18.447], [-14.833, 4.921, 20.283], [-14.848, 6.973, 22.07], [-14.838, 6.979, 18.509], [-16.622, 8.004, 20.278], [-16.605, 10.044, 22.072], [-16.615, 10.064, 18.469], [-9.516, 1.859, 20.271], [-9.519, 3.899, 22.074], [-9.527, 3.902, 18.464], [-11.294, 4.909, 20.284], [-11.294, 6.96, 22.08], [-11.283, 6.944, 18.494], [-13.066, 7.982, 20.289], [-13.067, 10.04, 22.066], [-13.079, 10.026, 18.504], [-4.43, -1.574, 15.602], [-8.183, -0.372, 15.59], [-0.005, 0.03, 15.639], [-3.771, 1.124, 15.637], [-7.519, 2.312, 15.608], [-3.084, 3.834, 15.636], [-6.84, 4.961, 15.613], [-2.436, 6.545, 15.652], [-4.63, 5.735, 14.253], [-6.641, -2.31, 14.242], [-9.073, 4.226, 14.246], [-2.216, -0.758, 14.258], [-5.976, 0.38, 14.272], [-1.554, 1.918, 14.264], [-5.296, 3.057, 14.261], [-0.88, 4.608, 14.272], [-3.096, 3.831, 12.745], [-6.856, 4.98, 12.745], [-7.52, 2.298, 12.745], [-2.433, 6.512, 12.745], [-4.424, -1.532, 12.745], [0.0, 0.0, 12.745], [-3.76, 1.149, 12.745], [-8.183, -0.383, 12.745], [-1.548, 1.915, 11.29], [-5.308, 3.065, 11.29], [-5.972, 0.383, 11.29], [-0.885, 4.597, 11.29], [-4.645, 5.746, 11.29], [-9.068, 4.214, 11.29], [-2.212, -0.766, 11.29], [-6.635, -2.298, 11.29], [0.0, 0.0, 9.843], [-3.76, 1.149, 9.843], [-4.424, -1.532, 9.843], [-8.183, -0.383, 9.843], [-3.096, 3.831, 9.843], [-7.52, 2.298, 9.843], [-2.433, 6.512, 9.843], [-6.856, 4.98, 9.843], [-9.068, 4.214, 8.365], [-2.212, -0.766, 8.365], [-4.645, 5.746, 8.365], [-6.635, -2.298, 8.365], [-1.548, 1.915, 8.365], [-5.972, 0.383, 8.365], [-0.885, 4.597, 8.365], [-5.308, 3.065, 8.365], [-7.52, 2.298, 6.99], [-2.433, 6.512, 6.99], [-3.096, 3.831, 6.99], [-6.856, 4.98, 6.99], [0.0, 0.0, 6.99], [-4.424, -1.532, 6.99], [-8.183, -0.383, 6.99], [-3.76, 1.149, 6.99]]}}], "run_times": ["starting structure from the learned potential PET-MAD, 2 runs (72 to 80 atoms): 53 to 56 s each on 16 vCPUs (AMD EPYC).", "r²SCAN+rVV10 relaxation in our DFT code, 2 runs (72 to 80 atoms): 131 to 257 s each on 16 vCPUs (AMD EPYC, Intel Xeon).", "r²SCAN+rVV10 single point in our DFT code, 2 runs (72 to 80 atoms): 63 to 72 s each on 60 vCPUs (AMD EPYC, Intel Xeon).", "r²SCAN+rVV10 single points on the whole and its two parts in our DFT code, 2 runs (72 to 80 atoms): 185 to 197 s each on 16 vCPUs (Intel Xeon).", "single point in r²SCAN+rVV10, in our DFT code, 2 runs (48 to 56 atoms): 16 to 18 s each on 16 vCPUs (AMD EPYC)."]}